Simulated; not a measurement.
{"formula": "Ba2Ag3Ga5", "space_group": "P-4m2", "property": "electric field gradients and quadrupole couplings", "method": {"name": "r²SCAN", "program": "dft", "known_error": "In our tests on 74 crystals, 83 quadrupole couplings of various elements lay typically 10% from the measured ones, and within 25% four times in five, though small ones can be far off."}, "notes": ["The gradients are for atoms at rest. Vzz is the tensor's principal value of largest size. A coupling is the size of eQVzz/h, for the isotope's tabulated quadrupole moment Q (Stone, IAEA, INDC(NDS)-0833, 2021). A site's number counts its element's sites in the structure's order."], "caution": "Some of these results are doubtful; see the notes after them.", "values": {"sites": {"Ba": {"Vzz_1e21_V_per_m2": -4.37, "asymmetry": 0.39, "isotope": "137Ba", "quadrupole_coupling_size_MHz": 25.0, "highest_NQR_line_MHz": 12.8}, "Ag1": {"Vzz_1e21_V_per_m2": 7.11, "asymmetry": 0.0}, "Ag2": {"Vzz_1e21_V_per_m2": 7.05, "asymmetry": 0.91}, "Ga1": {"Vzz_1e21_V_per_m2": -4.78, "asymmetry": 0.0, "Vzz_axis": "along c", "isotope": "69Ga", "quadrupole_coupling_size_MHz": 19.7, "highest_NQR_line_MHz": 9.87}, "Ga2": {"Vzz_1e21_V_per_m2": -5.24, "asymmetry": 0.0, "Vzz_axis": "along c", "isotope": "69Ga", "quadrupole_coupling_size_MHz": 21.7, "highest_NQR_line_MHz": 10.8}, "Ga3": {"Vzz_1e21_V_per_m2": -5.46, "asymmetry": 0.0, "Vzz_axis": "along c", "isotope": "69Ga", "quadrupole_coupling_size_MHz": 22.6, "highest_NQR_line_MHz": 11.3}, "Ga4": {"Vzz_1e21_V_per_m2": -0.83, "asymmetry": 0.12, "Vzz_axis": "along c (towards a neighbouring Ag)", "isotope": "69Ga", "quadrupole_coupling_size_MHz": 3.43, "highest_NQR_line_MHz": 1.72}}}, "structure": {"cell": {"a": 4.568, "c": 11.148}, "sites": [["Ba", "2g", 0, 0.5, 0.2563], ["Ag", "1a", 0, 0, 0], ["Ag", "2g", 0, 0.5, 0.8647], ["Ga", "1b", 0.5, 0.5, 0], ["Ga", "1c", 0.5, 0.5, 0.5], ["Ga", "1d", 0, 0, 0.5], ["Ga", "2g", 0, 0.5, 0.6264]], "relaxed_in": "r²SCAN", "starting_structure": "a calculated one from the Alexandria database"}, "ground_state": {"method": "r²SCAN", "program": "dft", "energy_above_hull_meV_per_atom": 34, "magnetic_order": "none"}, "notes_on_the_results": {"notes": ["By Löwdin's projections, Ga1's p orbital along the axis of Vzz holds 0.85 electrons, and the two across it 0.79 each on average; Ga2's p orbital along the axis of Vzz holds 0.74 electrons, and the two across it 0.60 each on average; Ga3's p orbital along the axis of Vzz holds 0.74 electrons, and the two across it 0.60 each on average. These counts move charge from anions to cations, so they compare only between sites with like neighbours, and to about 0.03 electron. In our tests an imbalance of under 0.2 electron followed the gradient poorly.", "At Ba, Ag1 and Ag2, a coarser mesh of k-points may change the gradient by up to a quarter, or by 0.04 × 10²¹ V/m² where it is small.", "Where the asymmetry is near 1, Vzz's sign and axis say little."]}, "run_times": {"this_property": ["r²SCAN single point with electric field gradients (10 atoms, 1,620 k-points): 49 s on 16 vCPUs (Intel Xeon).", "r²SCAN single point with electric field gradients (10 atoms, 784 k-points): 1.9 min on 4 vCPUs (Intel Xeon).", "r²SCAN single point (10 atoms, 384 k-points): 68 s on 4 vCPUs (Intel Xeon).", "Together these used 25 vCPU-minutes."]}}